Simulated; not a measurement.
{"material": "amorphous Mg₂Sc₂O₅ on monolayer WS₂", "family": "amorphous insulators on monolayer channels", "design": {"channel": "WS2", "host": "Mg", "guest": "Sc", "share": 0.5, "nitrogen": 0}, "what": "one periodic stack of amorphous Mg₂Sc₂O₅ and monolayer WS₂, with two interfaces", "formula": "Mg28Sc28W12H8O74S24", "method": "A stack is periodic, with one perfect trigonal prismatic sheet of 12 formula units between the two faces of a film of the insulator. The film was melted and quenched alone by the learned potential PET-MAD, with every mass set to 25 u, and four hydrogens on each face, which extra anions balance (two H₂O in an oxide). Restraints kept it within 21 Å, the anions apart, and each hydrogen on an anion near its face. That potential, with D3's dispersion, laid the sheet on the film and set the stack's height. Then r²SCAN+rVV10 relaxed its atoms for up to about eight steps at Γ, and r²SCAN at one other k-point lined up the sheet and the film's middle by the potentials at their atoms. The insulator's edges are medians over 6 cells of the glass alone, which PET-MAD quenched and r²SCAN relaxed. They are from PBE0 with 1/ε∞ of exact exchange, in one snapshot of PET-MAD's zero-point and 300 K vibrations. The sheet is cut from the 2H crystal, as r²SCAN+rVV10 relaxes that. Its edges are the free sheet's in HSE06, each moved as spin–orbit coupling moves r²SCAN's. The code is our DFT code, but for the crystal, the spin–orbit shifts and the glass's ε∞, which are VASP's.", "check_against_measurements": {"summary": "This method failed its check, against 20 barriers for holes by photoemission on MoS₂ and WS₂ of one or more layers. A change of insulator was 1.31 eV off (root mean square), where 0.5 was allowed and predicting no change gives 1.28. The values were 1.0 eV off, and the worst, one each of TiO₂ and ZnO, 2.5 eV. Three changes of channel on silica were 0.95 eV off, against 0.57. Six conduction edges by internal photoemission were from 0.4 eV too low to 1.4 eV too high. These figures are from before hydrogen was tethered to the anions in the melt. The channel's gap, which the barrier for electrons subtracts, is unchecked, as are the density, the permittivity and the bonds.", "properties": {}}, "caveats": ["The barriers rest on the dipoles of the film's faces, which the potential and the assumed amount of hydrogen set, and the standard errors leave that out. The potential feels no long-range field, and nothing keeps a film unpolarised. So a stack's barriers are for the film's middle, between faces whose own can differ by 2 eV. An insulator that is grown on a sheet may meet it quite differently, and its screening of the sheet's gap isn't included.", "A stack has a gap if r²SCAN gives it over 0.3 eV at its one k-point. The others are averaged in, and the mean is unsound if they are the majority.", "By our own rule, a cell is partly crystallised if its cations' strongest Bragg peak is over half a perfect crystal's. Glassy ones have 0.15 to 0.4 of it, and some lie between.", "The hybrid's gaps of these glasses can miss those of real films by about 2 eV either way. Silica's is 9.9 eV against a measured 8.9 (Afanas'ev and Stesmans, 2000).", "The quick quench leaves defects in some films, such as molecules of water, or silicon with under four anions."], "this_stack": {"electron_barrier_ev": 2.415, "hole_barrier_ev": 1.265, "r2scan_gap_at_one_k_point_ev": 2.308}, "mean_of_all_stacks": {"electron_barrier_ev": 2.546, "hole_barrier_ev": 1.136, "percent_with_a_gap": 100.0}, "partly_crystallised": false, "strongest_bragg_peak_of_the_cations": 0.291, "closest_pair_across_without_hydrogen": {"atoms": "S–O", "angstrom": 2.87}, "hydrogens_on_no_anion": 0, "oxygens_with_two_or_more_hydrogens": 0, "quench_ps": 15.0, "structure_from_learned_potential": {"lattice_angstrom": [[10.97, 0.0, 0.0], [-5.485, 9.5, 0.0], [0.0, 0.0, 23.587]], "sites_fractional": [["W", 0.1527, 0.6493, 0.0545], ["S", 0.8197, 0.315, 0.9892], ["S", 0.8196, 0.3162, 0.1213], ["W", 0.3185, 0.9826, 0.0549], ["S", 0.9844, 0.6466, 0.9878], ["S", 0.9862, 0.6503, 0.1203], ["W", 0.1521, 0.149, 0.0538], ["S", 0.8206, 0.8176, 0.9874], ["S", 0.8197, 0.8167, 0.1196], ["W", 0.3193, 0.4832, 0.0538], ["S", 0.9869, 0.1508, 0.9876], ["S", 0.9867, 0.1488, 0.1209], ["W", 0.4859, 0.8167, 0.0538], ["S", 0.1521, 0.4826, 0.9881], ["S", 0.1541, 0.4835, 0.1207], ["W", 0.4864, 0.3162, 0.0545], ["S", 0.1538, 0.9832, 0.9876], ["S", 0.1515, 0.9831, 0.1205], ["W", 0.6533, 0.6499, 0.0535], ["S", 0.3199, 0.3164, 0.9877], ["S", 0.3199, 0.3169, 0.1189], ["W", 0.8205, 0.9841, 0.0537], ["S", 0.4847, 0.6499, 0.988], ["S", 0.4877, 0.6505, 0.1187], ["W", 0.6529, 0.1496, 0.0549], ["S", 0.3184, 0.8166, 0.9886], ["S", 0.3198, 0.8158, 0.1207], ["W", 0.819, 0.4818, 0.0548], ["S", 0.4858, 0.1493, 0.9892], ["S", 0.4859, 0.1497, 0.121], ["W", 0.9866, 0.8165, 0.0536], ["S", 0.6527, 0.4811, 0.9886], ["S", 0.6529, 0.4845, 0.1206], ["W", 0.9864, 0.3154, 0.0549], ["S", 0.6522, 0.9836, 0.9879], ["S", 0.6529, 0.9821, 0.1203], ["O", 0.9648, 0.4666, 0.4188], ["O", 0.6772, 0.8802, 0.8069], ["Sc", 0.5048, 0.3331, 0.342], ["Mg", 0.6191, 0.9804, 0.8679], ["O", 0.1698, 0.6834, 0.6147], ["Mg", 0.561, 0.6696, 0.2979], ["Mg", 0.2568, 0.2982, 0.5257], ["O", 0.7944, 0.3905, 0.3222], ["O", 0.6113, 0.4558, 0.665], ["Mg", 0.1129, 0.6723, 0.4209], ["O", 0.418, 0.6299, 0.2384], ["O", 0.1371, 0.7643, 0.8656], ["O", 0.0752, 0.7566, 0.4995], ["O", 0.5612, 0.4817, 0.2787], ["O", 0.3068, 0.2679, 0.3606], ["Mg", 0.9295, 0.2215, 0.6891], ["Sc", 0.6212, 0.9346, 0.4878], ["Mg", 0.933, 0.3355, 0.3543], ["O", 0.0151, 0.1298, 0.6459], ["O", 0.1348, 0.3806, 0.5711], ["Sc", 0.6488, 0.4744, 0.8378], ["Sc", 0.3137, 0.7854, 0.8143], ["O", 0.2581, 0.0422, 0.8212], ["O", 0.8955, 0.7686, 0.7151], ["Sc", 0.2278, 0.3692, 0.6468], ["Sc", 0.8837, 0.6206, 0.5386], ["O", 0.4665, 0.9601, 0.7768], ["O", 0.523, 0.7275, 0.4481], ["Sc", 0.9135, 0.0869, 0.8129], ["O", 0.6308, 0.4708, 0.4056], ["O", 0.6313, 0.634, 0.8784], ["Sc", 0.4201, 0.7596, 0.3813], ["Sc", 0.566, 0.7797, 0.6179], ["O", 0.3219, 0.9615, 0.5521], ["O", 0.1466, 0.2933, 0.4556], ["O", 0.1, 0.264, 0.81], ["O", 0.5841, 0.5781, 0.7744], ["O", 0.583, 0.8839, 0.3302], ["Mg", 0.9128, 0.1457, 0.5786], ["O", 0.315, 0.3839, 0.7276], ["Sc", 0.0299, 0.4849, 0.622], ["O", 0.4411, 0.8019, 0.8751], ["O", 0.4105, 0.5649, 0.6363], ["O", 0.2252, 0.9743, 0.4246], ["O", 0.6725, 0.6825, 0.5905], ["O", 0.329, 0.2831, 0.6026], ["O", 0.8845, 0.5223, 0.6668], ["O", 0.4563, 0.8017, 0.548], ["Mg", 0.9539, 0.8453, 0.32], ["O", 0.0323, 0.0077, 0.5146], ["Sc", 0.3781, 0.1516, 0.6398], ["O", 0.8791, 0.2105, 0.5057], ["O", 0.9911, 0.4767, 0.8018], ["Mg", 0.5067, 0.3898, 0.7352], ["Mg", 0.9572, 0.5803, 0.8678], ["Sc", 0.1123, 0.145, 0.305], ["Mg", 0.8262, 0.8486, 0.5448], ["O", 0.3884, 0.1829, 0.7214], ["O", 0.8012, 0.1334, 0.7498], ["O", 0.3405, 0.6295, 0.7818], ["O", 0.8135, 0.7096, 0.4828], ["Sc", 0.007, 0.8683, 0.4455], ["O", 0.4864, 0.9537, 0.4266], ["Mg", 0.8305, 0.5233, 0.3851], ["O", 0.9692, 0.7258, 0.382], ["O", 0.0906, 0.414, 0.6921], ["O", 0.2489, 0.7618, 0.3574], ["O", 0.0554, 0.031, 0.7532], ["Sc", 0.7595, 0.7604, 0.7755], ["O", 0.7717, 0.4165, 0.8778], ["O", 0.4406, 0.4782, 0.5143], ["Mg", 0.2606, 0.8244, 0.6732], ["Sc", 0.6151, 0.9484, 0.7323], ["Mg", 0.9443, 0.1128, 0.4519], ["O", 0.1525, 0.9782, 0.2985], ["O", 0.8196, 0.1436, 0.8663], ["Sc", 0.0447, 0.4084, 0.49], ["O", 0.8425, 0.2627, 0.625], ["Mg", 0.1251, 0.9144, 0.5628], ["Mg", 0.5449, 0.396, 0.4794], ["O", 0.1531, 0.769, 0.7491], ["Mg", 0.5032, 0.6825, 0.8382], ["O", 0.9171, 0.999, 0.2856], ["O", 0.4508, 0.3195, 0.8208], ["O", 0.6732, 0.3295, 0.7636], ["O", 0.3733, 0.2167, 0.4809], ["Sc", 0.5274, 0.4807, 0.5928], ["O", 0.019, 0.0328, 0.3905], ["Sc", 0.6739, 0.6921, 0.4235], ["Mg", 0.2433, 0.7482, 0.5387], ["O", 0.8661, 0.6492, 0.8106], ["Mg", 0.5039, 0.9954, 0.5883], ["O", 0.2274, 0.2884, 0.2426], ["Mg", 0.7039, 0.335, 0.6759], ["O", 0.807, 0.1443, 0.378], ["Mg", 0.2684, 0.4682, 0.2782], ["Mg", 0.4504, 0.5997, 0.7203], ["O", 0.2232, 0.6117, 0.4752], ["Sc", 0.0186, 0.9565, 0.6725], ["O", 0.5789, 0.1398, 0.8633], ["Mg", 0.2147, 0.1509, 0.4265], ["Mg", 0.1555, 0.4464, 0.7727], ["O", 0.9386, 0.4715, 0.5439], ["O", 0.7319, 0.9534, 0.5707], ["O", 0.9269, 0.9101, 0.8453], ["Sc", 0.2412, 0.2138, 0.7827], ["O", 0.3924, 0.5714, 0.3502], ["O", 0.7767, 0.9173, 0.4461], ["O", 0.9369, 0.787, 0.597], ["Sc", 0.4026, 0.0508, 0.4778], ["O", 0.74, 0.7505, 0.344], ["Sc", 0.7936, 0.9654, 0.3508], ["O", 0.105, 0.3443, 0.3274], ["Sc", 0.4606, 0.1405, 0.7949], ["Sc", 0.081, 0.884, 0.7999], ["O", 0.5937, 0.1031, 0.5164], ["O", 0.5704, 0.1877, 0.6215], ["Sc", 0.2844, 0.9576, 0.3457], ["Sc", 0.9555, 0.5996, 0.7438], ["Mg", 0.7866, 0.6466, 0.652], ["O", 0.6778, 0.4312, 0.5417], ["Sc", 0.7405, 0.2788, 0.5541], ["Mg", 0.3921, 0.6211, 0.5068], ["O", 0.4761, 0.8945, 0.6616], ["O", 0.196, 0.9667, 0.6476], ["Mg", 0.2475, 0.4044, 0.388], ["Sc", 0.7957, 0.2903, 0.8227], ["O", 0.6406, 0.7897, 0.701], ["O", 0.4812, 0.14, 0.3401], ["Mg", 0.6082, 0.0732, 0.3623], ["H", 0.2666, 0.2745, 0.2085], ["H", 0.7849, 0.4056, 0.2829], ["H", 0.4116, 0.7019, 0.2181], ["H", 0.5385, 0.4551, 0.2396], ["H", 0.6608, 0.6649, 0.9166], ["H", 0.1771, 0.8169, 0.9], ["H", 0.8846, 0.8651, 0.8808], ["H", 0.59, 0.1945, 0.8968]]}, "structure_after_r2scan": {"lattice_angstrom": [[10.97, 0.0, 0.0], [-5.485, 9.5, 0.0], [0.0, 0.0, 23.587]], "sites_fractional": [["W", 0.1363, 0.5992, 0.059], ["S", 0.8025, 0.2658, 0.9921], ["S", 0.8027, 0.2661, 0.1254], ["W", 0.3022, 0.932, 0.0591], ["S", 0.9695, 0.5988, 0.9921], ["S", 0.9688, 0.5987, 0.1252], ["W", 0.1351, 0.0986, 0.0581], ["S", 0.8052, 0.7686, 0.9928], ["S", 0.8022, 0.7657, 0.1251], ["W", 0.3024, 0.4325, 0.0579], ["S", 0.9689, 0.0999, 0.9917], ["S", 0.9704, 0.1001, 0.1255], ["W", 0.4691, 0.7657, 0.0589], ["S", 0.1351, 0.4326, 0.9917], ["S", 0.1368, 0.4324, 0.1252], ["W", 0.4698, 0.2655, 0.0576], ["S", 0.1364, 0.9322, 0.992], ["S", 0.1357, 0.933, 0.1255], ["W", 0.6353, 0.599, 0.0579], ["S", 0.3022, 0.2653, 0.9911], ["S", 0.3038, 0.2651, 0.1229], ["W", 0.8036, 0.9343, 0.059], ["S", 0.4673, 0.5999, 0.992], ["S", 0.4695, 0.5975, 0.1244], ["W", 0.6362, 0.0994, 0.0589], ["S", 0.3025, 0.7657, 0.9926], ["S", 0.3027, 0.7657, 0.1258], ["W", 0.8021, 0.4319, 0.0584], ["S", 0.4684, 0.0973, 0.9922], ["S", 0.4694, 0.0999, 0.1252], ["W", 0.9703, 0.7663, 0.0589], ["S", 0.636, 0.4325, 0.9916], ["S", 0.6351, 0.4324, 0.1247], ["W", 0.9692, 0.2658, 0.0586], ["S", 0.6362, 0.9328, 0.9923], ["S", 0.6361, 0.9326, 0.1256], ["O", 0.9673, 0.4844, 0.4175], ["O", 0.6785, 0.8845, 0.8061], ["Sc", 0.5113, 0.3529, 0.3401], ["Mg", 0.6147, 0.9876, 0.8627], ["O", 0.1759, 0.6948, 0.6133], ["Mg", 0.5676, 0.6919, 0.2956], ["Mg", 0.2618, 0.3138, 0.5249], ["O", 0.7999, 0.4139, 0.3192], ["O", 0.6164, 0.4678, 0.6648], ["Mg", 0.1181, 0.6894, 0.419], ["O", 0.4196, 0.6613, 0.2371], ["O", 0.1349, 0.7664, 0.8663], ["O", 0.0812, 0.7723, 0.4976], ["O", 0.5586, 0.4999, 0.2758], ["O", 0.3137, 0.2881, 0.3589], ["Mg", 0.9312, 0.2312, 0.6877], ["Sc", 0.6281, 0.951, 0.4862], ["Mg", 0.937, 0.3551, 0.3517], ["O", 0.0172, 0.139, 0.6449], ["O", 0.1376, 0.3925, 0.5704], ["Sc", 0.6523, 0.4797, 0.8361], ["Sc", 0.3149, 0.791, 0.8155], ["O", 0.26, 0.0471, 0.8206], ["O", 0.9019, 0.7767, 0.7136], ["Sc", 0.2312, 0.3799, 0.6458], ["Sc", 0.8896, 0.6351, 0.5354], ["O", 0.4757, 0.9679, 0.7813], ["O", 0.5296, 0.7449, 0.4473], ["Sc", 0.9158, 0.0915, 0.8128], ["O", 0.6354, 0.4904, 0.4035], ["O", 0.6263, 0.6294, 0.8807], ["Sc", 0.4251, 0.777, 0.3807], ["Sc", 0.5682, 0.7898, 0.6167], ["O", 0.3274, 0.9785, 0.5518], ["O", 0.1533, 0.31, 0.4545], ["O", 0.1019, 0.2703, 0.8101], ["O", 0.5856, 0.5861, 0.7743], ["O", 0.5866, 0.9007, 0.3284], ["Mg", 0.9183, 0.158, 0.5765], ["O", 0.3168, 0.3915, 0.7269], ["Sc", 0.0355, 0.4954, 0.62], ["O", 0.443, 0.806, 0.8768], ["O", 0.4143, 0.5762, 0.6359], ["O", 0.2315, 0.992, 0.4235], ["O", 0.6766, 0.6947, 0.5902], ["O", 0.3334, 0.2945, 0.6018], ["O", 0.8891, 0.5317, 0.6653], ["O", 0.4603, 0.8157, 0.5473], ["Mg", 0.9616, 0.8671, 0.318], ["O", 0.0345, 0.0226, 0.5133], ["Sc", 0.3808, 0.16, 0.6377], ["O", 0.8839, 0.2244, 0.5038], ["O", 0.9934, 0.482, 0.8001], ["Mg", 0.5086, 0.3966, 0.7339], ["Mg", 0.9577, 0.5837, 0.8645], ["Sc", 0.1191, 0.167, 0.3041], ["Mg", 0.8297, 0.8604, 0.5443], ["O", 0.3924, 0.1894, 0.7202], ["O", 0.8052, 0.1424, 0.7498], ["O", 0.3436, 0.6385, 0.7815], ["O", 0.8188, 0.7264, 0.4806], ["Sc", 0.014, 0.8864, 0.4436], ["O", 0.491, 0.9697, 0.4253], ["Mg", 0.8361, 0.5441, 0.3827], ["O", 0.9761, 0.746, 0.3797], ["O", 0.0932, 0.4234, 0.6912], ["O", 0.2548, 0.7798, 0.3555], ["O", 0.0583, 0.0384, 0.7524], ["Sc", 0.7603, 0.7673, 0.7714], ["O", 0.7751, 0.4211, 0.8777], ["O", 0.4448, 0.4936, 0.5143], ["Mg", 0.2625, 0.8343, 0.6723], ["Sc", 0.6182, 0.9564, 0.7319], ["Mg", 0.9524, 0.1281, 0.4513], ["O", 0.1607, 0.0001, 0.2965], ["O", 0.8185, 0.1471, 0.8655], ["Sc", 0.0486, 0.4236, 0.4877], ["O", 0.8462, 0.2738, 0.6234], ["Mg", 0.1288, 0.929, 0.561], ["Mg", 0.5513, 0.4157, 0.4779], ["O", 0.1574, 0.7768, 0.7492], ["Mg", 0.5079, 0.6886, 0.8385], ["O", 0.9253, 0.022, 0.2835], ["O", 0.453, 0.3263, 0.8192], ["O", 0.6778, 0.3394, 0.7632], ["O", 0.3814, 0.2347, 0.4792], ["Sc", 0.5318, 0.4924, 0.5922], ["O", 0.0269, 0.0522, 0.3885], ["Sc", 0.6809, 0.7122, 0.4204], ["Mg", 0.2489, 0.7634, 0.5375], ["O", 0.8654, 0.6524, 0.8088], ["Mg", 0.5105, 0.0085, 0.5874], ["O", 0.235, 0.313, 0.2408], ["Mg", 0.7076, 0.3456, 0.6745], ["O", 0.81, 0.164, 0.3744], ["Mg", 0.279, 0.4908, 0.278], ["Mg", 0.4525, 0.6074, 0.7199], ["O", 0.229, 0.6265, 0.4727], ["Sc", 0.0212, 0.9656, 0.6709], ["O", 0.5818, 0.1518, 0.864], ["Mg", 0.2236, 0.17, 0.4246], ["Mg", 0.1592, 0.4524, 0.7717], ["O", 0.9436, 0.485, 0.5424], ["O", 0.7353, 0.9656, 0.5685], ["O", 0.9266, 0.913, 0.8439], ["Sc", 0.2438, 0.221, 0.782], ["O", 0.4017, 0.5904, 0.3493], ["O", 0.7825, 0.9355, 0.4418], ["O", 0.9417, 0.7989, 0.5952], ["Sc", 0.4092, 0.0679, 0.4769], ["O", 0.7475, 0.7706, 0.3407], ["Sc", 0.7995, 0.9859, 0.3485], ["O", 0.1122, 0.3659, 0.3266], ["Sc", 0.4618, 0.1474, 0.7947], ["Sc", 0.0821, 0.8905, 0.7982], ["O", 0.5989, 0.1165, 0.5152], ["O", 0.5747, 0.2015, 0.6195], ["Sc", 0.2897, 0.9759, 0.3443], ["Sc", 0.9588, 0.6072, 0.7421], ["Mg", 0.7932, 0.6556, 0.6498], ["O", 0.6837, 0.4477, 0.5403], ["Sc", 0.7451, 0.2925, 0.5525], ["Mg", 0.3977, 0.6369, 0.505], ["O", 0.4809, 0.9076, 0.6619], ["O", 0.198, 0.9759, 0.6469], ["Mg", 0.2546, 0.4237, 0.3873], ["Sc", 0.8008, 0.2962, 0.8198], ["O", 0.6459, 0.7998, 0.7], ["O", 0.4859, 0.159, 0.3394], ["Mg", 0.6109, 0.0884, 0.3605], ["H", 0.2923, 0.2967, 0.2147], ["H", 0.7943, 0.4331, 0.2799], ["H", 0.4086, 0.7427, 0.2345], ["H", 0.5588, 0.4794, 0.2362], ["H", 0.653, 0.653, 0.9197], ["H", 0.1713, 0.8214, 0.9004], ["H", 0.8742, 0.8575, 0.8761], ["H", 0.6162, 0.2231, 0.8932]]}, "definitions": "The barrier for holes is the channel's valence edge less the insulator's, and that for electrons is the insulator's conduction edge less the channel's. By our own rule, the glass's valence edge passes over one filled level for every 20 anions, which in oxides usually puts it 0.2 to 0.7 eV under the highest, and with nitrogen can put it further. Its conduction edge passes over up to as many empty levels that are spread over fewer than ten atoms.", "run_times": ["r²SCAN and HSE06 on the channel in our DFT code, 2 runs (3 to 12 atoms): 22 to 28 s each on 16 vCPUs (AMD EPYC, Intel Xeon).", "melt, quench and vibrations of the glass with PET-MAD, 6 runs (117 atoms): 1,901 to 2,045 s each on 4 vCPUs (AMD EPYC).", "r²SCAN relaxation of the glass in our DFT code, 6 runs (117 atoms): 92 to 457 s each on 16 vCPUs (AMD EPYC, Intel Xeon).", "levels of the glass in our DFT code, once with HSE06 and twice with dielectric-dependent PBE0, 6 runs (117 atoms): 309 to 605 s each on 16 vCPUs (AMD EPYC, Intel Xeon).", "melt and quench of the film with PET-MAD, 16 runs (138 atoms): 1,009 to 2,768 s each on 4 vCPUs (AMD EPYC, Intel Xeon).", "relaxation of the sheet on the film with PET-MAD and D3, 16 runs (174 atoms): 418 to 771 s each on 4 vCPUs (AMD EPYC).", "r²SCAN+rVV10 relaxation of the stack in our DFT code, 16 runs (174 atoms): 67 to 212 s each on 16 vCPUs (AMD EPYC, Intel Xeon)."]}